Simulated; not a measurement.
{"formula": "MgTi3Rh4", "space_group": "R-3m", "property": "Bader charges", "method": {"name": "r²SCAN, with Bader's analysis of the density", "program": "our DFT code", "known_error": "In our tests on over 100 crystals, our DFT code's and VASP's mean charges of an element differed by 0.01 e in the median, and by about 0.3 e at most, in perchlorates, where our DFT code's match a calculation with all the electrons."}, "notes": ["Sites are numbered by element in the order of the structure's list, and are given only where an element's atoms differ by 0.05 e or more.", "A Bader charge is not an oxidation state: in a salt it's usually smaller, and in an alloy it also counts how the atoms share the space.", "Our own script averages the atoms' charges, and gives any maximum of the density on a bond between two like atoms of a non-metal or metalloid to those atoms.", "Electrons between the atoms, as in an electride, count as an atom's unless the density has a maximum there."], "values": {"mean_charges_e": {"Mg": 1.58, "Ti": 1.49, "Rh": -1.51}, "charges_of_unlike_sites_e": {"Rh1": -1.39, "Rh2": -1.64}, "mean_basin_volumes_Å3": {"Mg": 5.1, "Ti": 9.4, "Rh": 21.1}}, "structure": {"cell": {"a": 4.367, "c": 21.401}, "sites": [["Mg", "3a", 0, 0, 0], ["Ti", "3b", 0, 0, 0.5], ["Ti", "6c", 0, 0, 0.2527], ["Rh", "6c", 0, 0, 0.129], ["Rh", "6c", 0, 0, 0.3789]], "relaxed_in": "r²SCAN", "starting_structure": "a calculated one from the Alexandria database"}, "ground_state": {"method": "r²SCAN", "program": "our DFT code", "energy_above_hull_meV_per_atom": 22, "magnetic_order": "none"}, "run_times": {"this_property": ["Our DFT code, r²SCAN single point with Bader charges (8 atoms, 864 k-points): 20 s on 4 vCPUs (AMD EPYC)."]}}